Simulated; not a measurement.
{"subject": "Segregation of Cl in place of Si to the coincidence interface of Si-terminated CoSi2(111) with N-terminated WC-type TaN(0001)", "series": ["Guests in place of Si at the coincidence interface of Si-terminated CoSi2(111) with N-terminated WC-type TaN(0001), in which the guest changes", "Cl in place of Si at the interfaces of CoSi2 (fluorite), in which the other material or the faces that meet changes"], "method": "Plane-wave PAW r²SCAN, at a cutoff of 510 eV, with no spin–orbit coupling, zero-point energy or entropy. The periodic cell has 189 sites and one guest for every 0.86 nm² of the interface, 9.9 Å from its images. Its size is fixed, and its second interface, whose atoms are held, is 15.2 Å away across the CoSi2. The learned potential PET-MAD proposed forms at the interface from 83 starts. r²SCAN relaxed 7 of those forms, mostly the likeliest to be lowest. The perfect crystal, in a cell of 96 sites, was searched likewise. Throughout, the perfect crystal included, the guest replaces one Si atom. It may prefer another sort of site, which isn't compared here. A guest beside a vacancy wasn't tried, and a large one may lie lower there. Nor was it tried on the sites of the TaN or inside that, where it may lie lower. Relaxations ran to 0.015 eV/Å, looser than the program's default, on 4 k-points with a Gaussian smearing of 0.25 eV. Each energy is a single point on 28 k-points, at a smearing of 0.15 eV, with a search for lower electronic states, extrapolated to no smearing. In those the program solves a few k-points and interpolates to the rest, which isn't its default, and the search's trials take a coarser mesh. The other cells' meshes are about as dense. The other methods are such single points on r²SCAN's lowest structures, scaled to their own volume of CoSi2: PBEsol (480 eV, lengths × 0.9993) and RPBE (480 eV, lengths × 1.0144). Neighbours are an element's atoms up to 1.25 times as far as its nearest. A segregation energy is a form's energy less that of the guest's lowest form in the perfect crystal, so a negative one means that the interface binds it. The perfect crystal's lowest form was also relaxed in r²SCAN in a cell of 324 sites. That changes its lowest energy by -0.10 eV in r²SCAN, and the segregation energies count from there. PBEsol and RPBE take r²SCAN's change. Whether the guest would dissolve or precipitate isn't tested.", "known_errors": "In our tests on 6 cases at interfaces, twice the area moved the lowest segregation energy by 0.04 eV on average (8% of the mean size, and at most 0.11 eV), and the change in the work of separation by 0.07 eV on average (8% of the mean size, and at most 0.18 eV). Harder searches on other potentials found a form over 0.05 eV lower, in the bulk or at the interface, in none of 20 random cases, and on the faces in 4 of 20. None of those tests had a compound wire or SiO2. ", "lab_check": "Too few measurements could be compared to pass or fail our segregation energies at interfaces. Against the only one, a loosely measured enthalpy at Al's interface with Al₂O₃, r²SCAN bound the guest too weakly, by 57% of the measured size.", "clean_interface": {"method": "r²SCAN", "surface_cells_of_wire_and_partner": [7, 12], "angle_between_their_shortest_lattice_vectors_deg": 10.9, "wire_strain_percent": 0, "partner_principal_strains_percent": [-2.2, -2.2], "wire_thickness_A": 15.2, "partner_thickness_A": 9.9, "wire_atoms_in_a_full_layer": 21, "wire_atoms_added_at_the_interface": 0, "wires_outer_layers": [{"atoms": 21, "spacing_from_the_partners_first_layer_A": 2.14}], "pairs_across_the_interface": {"Co-N": {"shortest_A": 2.03, "within_2.36_A": {"pairs_per_nm2": 7.0, "mean_A": 2.12}}, "Co-Ta": {"shortest_A": 3.08, "within_3.55_A": {"pairs_per_nm2": 3.5, "mean_A": 3.29}}, "Si-N": {"shortest_A": 1.7, "within_2.18_A": {"pairs_per_nm2": 14.0, "mean_A": 1.8}}, "Si-Ta": {"shortest_A": 2.53, "within_3.37_A": {"pairs_per_nm2": 12.8, "mean_A": 3.0}}}, "a_layer_of_the_wire": "It has 3 planes, over which its values are means. The outermost plane is 1.38 Å from the partner's first layer.", "work_of_parting_one_layer_within_the_wire_J_m2": 3.07, "found_by": "learned potentials' searches over translations and the number of the wire's formula units, with the lowest forms relaxed in r²SCAN. The orientation and termination were chosen, and the interface was kept sharp."}, "in_the_perfect_crystal": [{"form": "in place of Si", "r²SCAN": {"site_without_the_guest": {"neighbours": "4 Co at a mean 2.30 Å and 6 Si at a mean 2.66 Å", "Voronoi_volume_A3": 13.5}, "guest_to_neighbours_A": {"Co": [2.25, 2.26, 2.26, 2.26], "Si": [2.79, 2.79, 2.79, 2.8, 2.8, 2.8]}, "guest_Voronoi_volume_A3": 14.3, "largest_move_of_the_host_A": 0.14, "guest_Bader_charge_e": -0.56}}], "at_the_interface": [{"form": "in place of Si, 2.0 Å from the plane", "such_places_per_nm2": 1.17, "r²SCAN": {"site_without_the_guest": {"neighbours": "4 Co at a mean 2.29 Å, 5 Si at a mean 2.69 Å and 3 N at a mean 3.25 Å", "Voronoi_volume_A3": 13.3}, "guest_to_neighbours_A": {"Co": [2.2, 2.31, 2.32, 2.36], "Si": [2.69, 2.81, 2.98, 2.99, 3.03, 3.12, 3.24], "N": [2.98, 3.32, 3.35]}, "guest_Voronoi_volume_A3": 14.5, "largest_move_of_the_host_A": 0.33, "guest_Bader_charge_e": -0.59, "segregation_energy_eV": -1.28}}, {"form": "in place of Si, 2.1 Å from the plane (the roomiest site)", "such_places_per_nm2": 1.17, "r²SCAN": {"site_without_the_guest": {"neighbours": "4 Co at a mean 2.36 Å, 6 Si at a mean 2.74 Å and 3 N at a mean 3.32 Å", "Voronoi_volume_A3": 13.8}, "guest_to_neighbours_A": {"Co": [2.34, 2.37, 2.38, 2.51], "N": [2.83, 3.33], "Si": [2.88, 2.89, 2.9, 2.98, 3.09, 3.11, 3.44, 3.57]}, "guest_Voronoi_volume_A3": 15.9, "largest_move_of_the_host_A": 0.56, "guest_Bader_charge_e": -0.55, "segregation_energy_eV": -0.9}}, {"form": "in place of Si, 2.1 Å from the plane", "such_places_per_nm2": 1.17, "r²SCAN": {"site_without_the_guest": {"neighbours": "4 Co at a mean 2.29 Å, 5 Si at a mean 2.57 Å and 2 N at a mean 3.20 Å", "Voronoi_volume_A3": 12.5}, "guest_off_that_site_A": 0.44, "guest_to_neighbours_A": {"Co": [2.2, 2.26, 2.29, 2.34], "Si": [2.65, 2.85, 2.97, 2.99, 2.99, 3.02]}, "guest_Voronoi_volume_A3": 14.4, "largest_move_of_the_host_A": 1.2, "guest_Bader_charge_e": -0.57, "segregation_energy_eV": -0.8}}, {"form": "in place of Si, 2.1 Å from the plane", "such_places_per_nm2": 1.17, "r²SCAN": {"site_without_the_guest": {"neighbours": "4 Co at a mean 2.33 Å and 6 Si at a mean 2.56 Å", "Voronoi_volume_A3": 12.6}, "guest_off_that_site_A": 0.66, "guest_to_neighbours_A": {"Co": [2.19, 2.26, 2.29, 2.34], "Si": [2.64, 2.84, 2.95, 2.97, 3.03, 3.03]}, "guest_Voronoi_volume_A3": 14.4, "largest_move_of_the_host_A": 1.46, "guest_Bader_charge_e": -0.57, "segregation_energy_eV": -0.68}}, {"form": "in place of Si, 2.3 Å from the plane", "such_places_per_nm2": 1.17, "r²SCAN": {"site_without_the_guest": {"neighbours": "4 Co at a mean 2.26 Å and 6 Si at a mean 2.70 Å", "Voronoi_volume_A3": 13.2}, "guest_to_neighbours_A": {"Co": [2.24, 2.25, 2.25, 2.25], "Si": [2.68, 2.76, 2.79, 2.79, 2.83, 3.04]}, "guest_Voronoi_volume_A3": 13.9, "largest_move_of_the_host_A": 0.16, "guest_Bader_charge_e": -0.58, "segregation_energy_eV": -0.49}}, {"form": "in place of Si, 2.1 Å from the plane", "such_places_per_nm2": 1.17, "r²SCAN": {"site_without_the_guest": {"neighbours": "4 Co at a mean 2.36 Å, 5 Si at a mean 2.60 Å and 4 N at a mean 3.46 Å", "Voronoi_volume_A3": 13.2}, "guest_off_that_site_A": 0.5, "guest_to_neighbours_A": {"Co": [2.22, 2.27, 2.35], "Si": [2.53, 2.59, 2.75, 2.98, 3.05, 3.07, 3.1], "N": [3.02, 3.54, 3.55]}, "guest_Voronoi_volume_A3": 14.9, "largest_move_of_the_host_A": 0.42, "guest_Bader_charge_e": -0.6, "segregation_energy_eV": -0.32}}, {"form": "in place of Si, 1.3 Å from the plane (the tightest site)", "such_places_per_nm2": 1.17, "r²SCAN": {"site_without_the_guest": {"neighbours": "3 N at a mean 1.81 Å and 2 Co at a mean 2.28 Å", "Voronoi_volume_A3": 9.5}, "guest_off_that_site_A": 1.09, "guest_to_neighbours_A": {"Co": [2.22, 2.3], "Si": [2.25, 2.41, 2.61], "N": [2.48, 2.75, 2.92]}, "guest_Voronoi_volume_A3": 13.3, "largest_move_of_the_host_A": 0.75, "guest_Bader_charge_e": -0.73, "segregation_energy_eV": 1.01}}], "lowest_form": {"segregation_energy_eV": {"r²SCAN": -1.28, "PBEsol": -0.94, "RPBE": -1.04}, "agreement": "The methods agree on the sign. In r²SCAN, PBEsol and RPBE the interface binds the guest. They span 0.34 eV, or 27% of the largest."}, "cohesion": {"method": "The cell is parted between its two materials by 13 Å of vacuum, with a dipole correction, and relaxed. The change in the work of separation is the guest's energy on the faces less that in its lowest form at the interface (Rice and Wang's measure), so a positive one strengthens it and a negative one embrittles it. This is ideal brittle parting, with no plasticity, and it matters only as far as the guest gathers there. r²SCAN relaxed 2 of the potential's forms on the faces. The two materials stay joined at the cell's second interface.", "lab_check": "This sort missed its lab check, of the sign of a guest's effect on adhesion. With the guest in the lowest form that counted on either face, r²SCAN (in some cases r²SCAN+rVV10) had the right sign in 12 of 13 cases where it lowers a measured adhesion, and in 6 of 11 where it raises one (3 of 11 before we found values on oxides' faces unsound, and stopped counting them). With the guest kept on the wire's face those were 9 of 13 and 9 of 11. Most of the measurements are loose, and a bare face can be far more reactive than a real one.", "doubts": ["Some of these results are doubtful; see the notes after them."], "with_the_guest_on_the_face_of_the_wire": {"form": "in place of Si, 0.8 Å beyond the outermost plane of the face of CoSi2", "r²SCAN": {"site_without_the_guest": {"neighbours": "3 Co at a mean 2.27 Å and 3 Si at a mean 2.59 Å"}, "guest_off_that_site_A": 0.76, "guest_to_neighbours_A": {"Co": [2.41, 2.41, 2.42], "Si": [3.18, 3.19, 3.19, 3.84, 3.84, 3.84, 3.86, 3.86, 3.86]}, "largest_move_of_the_host_A": 0.19, "guest_Bader_charge_e": -0.53, "change_in_work_function_eV": -0.14, "segregation_energy_eV": -3.52}, "change_in_work_of_separation_eV_per_guest": {"r²SCAN": -2.24, "PBEsol": -2.1, "RPBE": -2.2}, "at_this_coverage": {"r²SCAN": {"J_m2": -0.42, "percent_of_the_clean_work": -13.3}}, "agreement": "The methods agree on the sign. In r²SCAN, PBEsol and RPBE it lowers the work of this parting, which may not be the easiest. They span 0.14 eV, or 6% of the largest."}, "with_the_guest_on_the_face_of_the_other_material": "No form there counted, so there's no value, though that parting may be the easier one.", "notes_on_the_results": {"doubts": ["The clean CoSi2 parts more easily within itself, so this isn't where the joint would break, and its own atoms may also gain by staying on the other face.", "So its faces are metastable, and the value of a guest that disturbs them is unsure by up to about 1.6 eV."]}}, "structure": {"about": "The lowest form at the interface, relaxed in r²SCAN, in Å, from the guest outwards. The interface is normal to z.", "cell": [[9.396, 3.255, 0.0], [-7.517, 6.51, 0.0], [-0.775, 0.227, 25.058]], "atoms": "Cl 0.00 0.00 0.00; Co -0.21 2.16 0.40; Co -2.04 -0.86 0.67; Co -0.03 0.25 -2.31; Co 1.98 -0.87 0.95; Si 1.98 -0.80 -1.65; Si -2.05 -0.79 -1.74; Si 1.73 1.65 1.79; N 0.25 1.09 2.77; Si -0.44 -2.29 1.88; Si -2.38 1.51 1.12; Si -0.06 2.53 -1.83; Si 1.52 -2.86 -0.08; N 1.01 -1.72 2.65; N -1.66 -1.22 2.64; Si -2.03 -2.91 -0.29; Si -0.02 -1.86 -3.22; Si 3.71 0.31 -0.10; Si -3.85 0.19 -0.22; Si 1.74 3.46 -0.16; Si 1.83 1.39 -3.19; N 2.80 0.48 2.75; Si -1.87 1.36 -3.26; Si -1.99 3.51 -0.35; Ta -0.16 -0.59 4.06; N -2.63 1.54 2.80; Co 1.83 -2.95 -2.33; Co -0.41 -4.16 0.68; Co -1.93 -2.92 -2.51; Si -0.12 -4.05 -1.65; Si -0.28 4.20 1.23; Co 3.73 0.34 -2.42; Si 3.76 -2.11 1.13; Si -3.85 -1.90 1.50; Co -3.87 0.36 -2.47; N 2.00 3.05 2.88; Ta -1.08 2.08 4.07; Si -0.03 0.34 -4.69; Co 1.84 3.58 -2.45; Si 3.66 2.48 -1.64; N -0.74 3.75 2.82; N -0.75 -3.84 2.70; Co -4.06 2.49 -0.02; Ta 1.71 1.51 4.25; Co -1.87 3.62 -2.61; Ta 2.62 -1.20 4.03; Si -3.71 2.54 -2.13; Ta -2.98 -0.13 4.03; Si 3.71 -1.79 -3.29; Si -3.83 -1.83 -3.25; N 3.91 -2.31 2.82; N -4.57 -0.76 2.68; Ta -2.06 -2.82 4.06; Ta 0.81 -3.37 4.09; N 0.13 0.98 5.60; Co 5.64 -0.83 0.59; Co -0.01 -1.80 -5.50; Co -5.70 -0.70 0.69; Si 1.84 -2.89 -4.72; Si 5.59 -0.76 -1.72; N 1.08 -1.73 5.55; N -1.73 -1.19 5.53; Si -1.92 -2.89 -4.80; Co 1.81 1.44 -5.48; Ta 0.82 4.27 4.09; Co -1.89 1.44 -5.54; Si 3.71 0.36 -4.76; Si -5.76 1.55 1.17; Ta 4.48 0.93 4.06; Si -3.81 0.38 -4.79; Ta -3.92 2.58 4.07; Si 1.85 3.63 -4.78; N -2.67 1.50 5.54; N 5.77 -0.04 2.63; N 2.97 0.40 5.59; Si -1.89 3.64 -4.88; N -5.50 2.00 2.81; Si -1.90 -0.73 -6.27; Si 1.85 -0.70 -6.30; N -0.78 3.69 5.54; N 2.04 3.15 5.61; Si -5.74 1.42 -3.29; N -0.78 -3.90 5.55; Si -0.02 2.55 -6.35; Co 3.71 -1.82 -5.56; Co -3.81 -1.80 -5.52; Ta 5.47 -1.71 4.05; Ta -0.17 -0.66 7.00; Ta -5.79 0.38 4.08; N 3.90 -2.29 5.53; N -4.55 -0.68 5.55; Ta -1.12 2.05 7.00; Ta 1.72 1.50 7.04; Si -0.02 -3.93 -6.36; Ta 2.65 -1.22 6.98; Ta -2.98 -0.12 6.98; Si 3.69 2.54 -6.25; Ta -2.04 -2.82 6.96; Ta 0.78 -3.38 6.98; Si -3.78 2.54 -6.38; N 5.78 -0.11 5.53; Si 0.01 -1.75 -7.82; N -5.49 2.03 5.55; Co -5.68 1.49 -5.57; Si 1.82 1.49 -7.79; Ta 0.78 4.22 6.98; Si -1.86 1.51 -7.84; Ta 4.54 0.96 6.99; Si 7.52 -1.80 -3.31; Ta -3.93 2.58 6.99; Si 5.60 -0.71 -6.30; N 0.14 0.97 8.46; N -1.72 -1.19 8.41; N 1.08 -1.76 8.42; Co -1.87 -0.70 -8.57; Co 1.88 -0.67 -8.60; Si -3.79 -1.81 -7.78; Si 3.73 -1.80 -7.85; N 2.98 0.41 8.44; N -2.68 1.51 8.45; Ta 5.47 -1.75 6.97; Co -0.01 2.62 -8.68; Ta -5.79 0.42 7.01; N -0.80 3.68 8.40; N 2.03 3.12 8.43; N -0.79 -3.92 8.38; Si 0.01 0.44 -9.36; Co -0.03 -3.88 -8.71; Co 7.51 -1.78 -5.60; N 3.90 -2.31 8.41; N -4.54 -0.68 8.44; Co 3.68 2.58 -8.53; Si -3.80 0.32 -9.02; Si -5.69 1.55 -7.85; Co -3.76 2.57 -8.78; Ta -0.12 -0.64 9.93; Si -1.94 -2.84 -9.42; Si 1.84 -2.78 -9.48; Si 3.74 0.46 -9.37; Ta 1.73 1.47 9.93; N 5.79 -0.13 8.40; Ta -1.10 2.09 9.94; Ta 2.65 -1.22 9.85; Co 5.59 -0.69 -8.60; N -5.50 2.04 8.44; Si 1.87 3.71 -9.44; Si -1.85 3.69 -9.48; Ta -2.98 -0.12 9.92; Ta -2.02 -2.81 9.81; Ta 0.74 -3.39 9.92; Ta 0.78 4.18 9.83; Ta 4.56 0.91 9.93; Si -1.84 -0.60 -10.83; Ta -3.96 2.58 9.93; Si 7.50 -1.74 -7.88; Si 1.94 -0.50 -10.84; Si 0.04 2.74 -10.99; N -1.68 -1.22 11.15; N 0.14 1.02 11.33; Ta 5.44 -1.75 9.88; N 1.15 -1.77 11.26; Ta -5.82 0.36 9.93; N -2.68 1.52 11.19; Si -0.04 -3.81 -11.00; Co 0.09 0.49 -11.63; N 2.99 0.33 11.30; Co -3.70 0.71 -11.12; N -0.87 -3.97 11.09; N -0.81 3.79 11.20; N 1.91 3.10 11.29; Si -3.77 2.96 -11.01; N -4.53 -0.70 11.18; N 3.90 -2.27 11.28; Si 5.52 -0.65 -10.81; Si -5.60 -0.60 -10.80; Co 1.77 -2.54 -11.86; Co -2.16 -2.88 -11.73; Co 3.80 0.52 -11.77; Si -1.89 1.55 -12.18; Si -0.27 -1.63 -12.33; Co 2.06 3.78 -11.73; N -5.56 1.97 11.19; Si 1.19 1.90 12.51; N 5.94 -0.13 11.25; Si 2.82 -1.30 12.36; Si -3.77 -1.30 -12.21; Co 5.62 -2.65 -11.91; Si -5.40 1.66 -12.26; Si 7.14 -1.23 12.08"}, "run_times": ["relaxations with the learned potential PET-MAD, which propose the guest's sites, 3 runs (96 to 189 atoms): 51 to 744 s each on 16 vCPUs (AMD EPYC, Intel Xeon).", "r²SCAN relaxation, 16 runs (96 to 189 atoms): 60 to 2,431 s each on 8 vCPUs (AMD EPYC, Intel Xeon).", "r²SCAN single point, with a search for lower electronic states, in the DFT code, 4 runs (96 atoms): 323 to 506 s each on 8 vCPUs (AMD EPYC).", "PBEsol stresses of the perfect crystal, for its lattice, in the DFT code (3 atoms): 6 s on 16 vCPUs (AMD EPYC).", "PBEsol single point, with a search for lower electronic states, in the DFT code, 2 runs (96 atoms): 275 to 388 s each on 8 vCPUs (AMD EPYC, Intel Xeon).", "RPBE stresses of the perfect crystal, for its lattice, in the DFT code (3 atoms): 6 s on 16 vCPUs (AMD EPYC).", "RPBE single point, with a search for lower electronic states, in the DFT code, 2 runs (96 atoms): 225 to 285 s each on 8 vCPUs (AMD EPYC, Intel Xeon).", "r²SCAN single point, with a search for lower electronic states, in the DFT code, 10 runs (189 atoms): 1,494 to 10,374 s each on 16 vCPUs (AMD EPYC, Intel Xeon).", "PBEsol single point, with a search for lower electronic states, in the DFT code (189 atoms): 646 s on 16 vCPUs (AMD EPYC).", "PBEsol single point, with a search for lower electronic states, in the DFT code, 2 runs (189 atoms): 30 to 63 s each on one H200.", "RPBE single point, with a search for lower electronic states, in the DFT code (189 atoms): 758 s on 16 vCPUs (AMD EPYC).", "RPBE single point, with a search for lower electronic states, in the DFT code, 2 runs (189 atoms): 41 to 115 s each on one H200.", "r²SCAN relaxation (189 atoms): 17 s on one H200.", "r²SCAN relaxation, 3 runs (189 atoms): 456 to 618 s each on 16 vCPUs (Intel Xeon).", "r²SCAN single point, with a search for lower electronic states, in the DFT code (189 atoms): 285 s on one H200.", "PBEsol single point, with a search for lower electronic states, in the DFT code, 2 runs (189 atoms): 64 to 71 s each on one H100.", "RPBE single point, with a search for lower electronic states, in the DFT code, 2 runs (189 atoms): 105 to 109 s each on one H100.", "r²SCAN relaxation (324 atoms): 14 s on one H100.", "r²SCAN single point, with a search for lower electronic states, in the DFT code, 2 runs (324 atoms): 81 to 93 s each on one H100."]}